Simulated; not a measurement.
{"formula": "Ac2ZnCoO6", "space_group": "Fm-3m", "property": "magnetic ground state among collinear orders", "method": {"name": "r²SCAN+U (U = 2.3 eV on Co)", "program": "dft", "known_error": "On oxides and halides with a U in our tests, it told rightly whether a magnet has a net moment or is an antiferromagnet in 158 of 184, missed measured ordered moments by 0.3 μB on average, and gave an order to 10 of 11 that really have none."}, "notes": ["The moments are spins alone, and a site's is that within a sphere whose radius is about 0.4 of its atom's shortest bond.", "The values with spin–orbit coupling rest on a further run, with no atom moved and the spins started along c. All the others leave it out.", "In our tests on oxides, the gap in r²SCAN with a U missed measured ones by 0.5 eV on average, and was about as often too wide as too narrow."], "caution": "Some of these results are doubtful; see the notes after them.", "values": {"magnetic_order": "antiferromagnetic", "kind_of_order_is_decided_in_this_method": true, "net_moment_μB_per_formula_unit": 0.0, "site_moments_μB": {"Co": [1.09, -1.09]}, "with_spin_orbit": {"sizes_of_spin_moments_μB": {"Co": 1.08}}, "without_it_on_the_same_k_points": {"sizes_of_spin_moments_μB": {"Co": 1.09}}, "list_of_orders": [{"order": "the ground state's order (spins opposed in 2/3 of the Co–Co pairs at 5.55 Å)", "energy_meV_per_magnetic_atom": -4.2}, {"order": "spins opposed in half of the Co–Co pairs at 5.55 Å", "energy_meV_per_magnetic_atom": -4.0}, {"order": "parallel spins", "energy_meV_per_magnetic_atom": 0}, {"order": "no moments", "energy_meV_per_magnetic_atom": 700}]}, "structure": {"cell": {"a": 7.844}, "sites": [["Zn", "4a", 0, 0, 0], ["Co", "4b", 0.5, 0.5, 0.5], ["Ac", "8c", 0.25, 0.25, 0.25], ["O", "24e", 0.2594, 0, 0]], "relaxed_in": "r²SCAN+U (U = 2.3 eV on Co)", "starting_structure": "a calculated one from the Alexandria database"}, "ground_state": {"method": "r²SCAN+U", "program": "dft", "energy_above_hull_meV_per_atom": 0}, "notes_on_the_results": {"notes": ["By their coarse meshes of k-points, the list's energies can be several meV off.", "Spins are opposed in 2/3 of the Co–Co pairs at 5.55 Å and in none at 7.84 Å. The spins form alternating (100) layers, 3.9 Å apart.", "This is the lowest state found from seven collinear starts. The list's distances and energies, per Co, are from rougher runs with fewer k-points, on the structure relaxed from parallel spins. With the two compared states relaxed and with the full k-points, this state lies 4.2 meV per Co below parallel spins. In the list, the state at +700 is a metal.", "The electrons with a U may settle in several states, and this is the lowest that a search found in this cell. The orbitals with a U have less symmetry than the starting structure, and the atoms were free to follow. A run that starts from free atoms' orbitals, with high parallel spins, ends instead in a metal. That lies 54 meV per atom above the lowest state that a search of the orbitals finds, with both on a starting guess that a learned potential had relaxed and DFT hadn't."]}}